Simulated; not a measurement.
{"formula": "LiSr2CuAs2", "space_group": "P-6m2", "property": "orbital make-up of the electronic states", "method": {"name": "r²SCAN, with Löwdin's projections of the states", "program": "our DFT code", "known_error": "In our tests on 61 crystals, our DFT code and VASP agreed within 0.05 eV on a centre and 1 point on a share nine times in ten, but another choice of orbitals often changes a share by 10 to 60% of itself, and typically moves a centre by 0.1 eV, or by 0.3 for an early metal's d and 0.7 for a metal's p."}, "notes": ["Our DFT code projects the states on free atoms' orbitals, made orthogonal by Löwdin's method, and our own script averages over energy, so counts and shares are approximate.", "A shell's centre is the mean energy of the middle 80% of its filled states, over all its element's atoms, and its marks are the means around their 10% and 90% points. Its count includes its share of the bonds, so a formally empty shell has one too.", "Energies are from the valence-band top, and states are counted down to −12 eV, or −17 for As 4s and As 4p. A shell may have gaps between its marks, so its centre is a mean and needn't be a level. Weight in a distant band can pull a mark far out, and the centre too.", "The shares of the highest filled and the lowest empty state are means over any states that are degenerate with them. Those within 0.3 eV can differ, since a flatter band nearby can outweigh that state.", "The rest of the states lies in shells that aren't named, such as most elements' outer s, or in no orbital, as between the atoms. At the lowest empty state it is so large that the named shells are a poor description. Most metals' empty p shells aren't projected on, so their neighbours' counts and shares take in part of that weight.", "The empty d shell of Sr is projected on for the shares, and not for the counts.", "The d shell of Sr is wide enough to take in part of the neighbours' states, so its weight in the filled states can be too high."], "structure": {"cell": {"a": 4.347, "c": 8.392}, "sites": [["Li", "1a", 0, 0, 0], ["Sr", "2h", "1/3", "2/3", 0.2503], ["Cu", "1f", "2/3", "1/3", 0.5], ["As", "1b", 0, 0, 0.5], ["As", "1e", "2/3", "1/3", 0]], "relaxed_in": "r²SCAN", "starting_structure": "a calculated one from the Open Quantum Materials Database"}, "values": {"filled_shells": {"Cu 3d": {"electrons_per_atom": 9.8, "centre_eV": -2.92, "lower_mark_eV": -3.7, "upper_mark_eV": -1.9}, "As 4s": {"electrons_per_atom": 1.7, "centre_eV": -10.47, "lower_mark_eV": -11.2, "upper_mark_eV": -8.8}, "As 4p": {"electrons_per_atom": 4.8, "centre_eV": -2.28, "lower_mark_eV": -4.2, "upper_mark_eV": -1.2}}, "shares_within_0.3_eV_of_the_valence_band_top_percent": {"As 4p": 60, "Cu 3d": 24, "Sr 4d": 12, "the rest": 5}, "shares_within_0.3_eV_of_the_conduction_band_bottom_percent": {"Sr 4d": 73, "As 4p": 6, "Cu 3d": 2, "As 4s": 1, "the rest": 19}, "shares_of_the_highest_filled_state_percent": {"As 4p": 69, "Cu 3d": 21, "Sr 4d": 5, "the rest": 5}, "shares_of_the_lowest_empty_state_percent": {"As 4s": 36, "Sr 4d": 6, "Cu 3d": 5, "the rest": 53}}, "ground_state": {"method": "r²SCAN", "program": "our DFT code", "energy_above_hull_meV_per_atom": 15, "magnetic_order": "none"}, "notes_on_the_results": {"notes": ["The remaining notes are on the crystal's structure and ground state.", "At its size, the gap in r²SCAN is typically 20 to 40% too narrow, by our tests, and can be under half the real one."]}, "run_times": {"this_property": ["Our DFT code, r²SCAN single point with density of states, 2 runs (6 atoms, 256 k-points, 1,575-point k-mesh for the density of states): 20 to 57 s each on 4 vCPUs.", "Of these, the runs added for the analysis of the shells (methods run: r²SCAN) used 80 vCPU-seconds.", "Of these, the runs added for the analysis of the band edges (methods run: r²SCAN) used 3.8 vCPU-minutes.", "A calculation may also rest on runs that weren't added for it."]}}